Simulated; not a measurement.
{"formula": "CuCrO2", "space_group": "R-3m", "property": "relaxed structure and ground state", "method": {"name": "BLYP", "program": "dft", "in_general": "The crystal is relaxed with density functional theory in a plane-wave PAW code, using BLYP, a GGA functional, with spin. DFT starts from a learned potential's guess (PET-MAD or PET-OMat) where that lies near the starting structure, and from the starting structure too where the guess goes far. A few collinear magnetic orders are tried wherever a moment survives, and the relaxation keeps the starting symmetry unless such an order lowers it. All this is at 0 K, for perfectly ordered crystals, without zero-point energy, spin–orbit coupling, a Hubbard U or long-range dispersion forces."}, "caution": "Some of these results are doubtful; see the notes after them.", "values": {"volume_Å3_per_atom": 11.5, "density_g_per_cm3": 5.32, "formation_energy_eV_per_atom": -1.587, "band_gap_eV": 1.45, "least_direct_gap_eV": 1.68, "magnetic_order": "antiferromagnetic", "net_spin_moment_μB_per_formula_unit": 0.0, "largest_atomic_spin_moment_μB": 2.38}, "structure": {"cell": {"a": 3.029, "c": 17.377}, "sites": [["Cu", "3a", 0, 0, 0], ["Cr", "3b", 0, 0, 0.5], ["O", "6c", 0, 0, 0.1078]], "relaxed_in": "BLYP", "starting_structure": "a measured one from the Crystallography Open Database", "before_relaxation": {"space_group": "R-3m", "cell": {"a": 2.973, "c": 17.1}, "sites": [["Cu", "3a", 0, 0, 0], ["Cr", "3b", 0, 0, 0.5], ["O", "6c", 0, 0, 0.1079]]}}, "measured": ["Measured at an unlisted temperature: a = 2.973 Å and c = 17.100 Å (Zeitschrift für Kristallographie 211, 482, 1996; COD 8104066). The relaxed volume is 5.5% larger. In the measured cell, the relaxed fractional coordinates put every atom within 0.01 Å of its measured place."], "notes_on_the_results": {"notes": ["Relaxed CuCrO₂: space group R-3m, 4 atoms in the primitive cell, 11.50 Å³ per atom, 5.32 g/cm³", "Neighbours: Cu has 2 O at 1.87 Å (180° apart). Cr has 6 O at 2.03 Å [CrO₆ octahedron, angles 83 to 97°]. O has 1 Cu at 1.87 Å and 3 Cr at 2.03 Å. The shortest Cu–Cu distance is 3.03 Å, Cr–Cr 3.03 Å and Cu–Cr 3.38 Å.", "Formation energy: −1.587 eV per atom, from fcc Cu (space group Fm-3m), antiferromagnetic bcc Cr (space group Im-3m) and O₂ molecules.", "Magnetism: antiferromagnetic, with no net moment. Spins are opposed in 2/3 of the Cr–Cr pairs at 3.03 Å. The spins form (110) layers 1.5 Å apart, two up and two down. The moments within atomic spheres, whose radii are about 0.4 of each atom's shortest bond and so grow with it, are Cr ±2.38 μB.", "This is the lowest state found from ten collinear starts. On the structure relaxed from parallel spins, rougher runs with fewer k-points give the states these energies in meV per Cr, by the share of Cr–Cr pairs that are opposed: this order (2/3 at 3.06 Å, 1/3 at 5.30 Å and 1/3 at 6.01 Å), −16.2; 2/3 at 3.06 Å, 1/3 at 5.30 Å and half at 6.01 Å, −15.8; 2/3 at 3.06 Å, 1/3 at 5.30 Å and 2/3 at 6.01 Å, −15.4; 2/3 at 3.06 Å, 2/3 at 5.30 Å and 2/3 at 6.01 Å, −13.5; parallel, 0. With each relaxed and with the full k-points, this state lies 25 meV per Cr below parallel spins. The list leaves out further states, from −13.4 up.", "By our own fit to the orders' energies, the Cr–Cr pairs at 3.06 Å favour opposed spins, yet this order has 1/3 of them parallel. So a non-collinear order, which this search leaves out, is likely to be lower on the undistorted crystal, although this order's distortion can make up for that.", "This order strains the crystal by up to 0.5% and shifts atoms by up to 0.02 Å, which is averaged out in the structure above.", "Band gap (BLYP): 1.45 eV, indirect. The least direct gap is 1.68 eV. That is in the zone of the magnetic cell, which is 4 times as large as the crystal's primitive cell and folds its bands."]}, "run_times": {"this_calculation": ["BLYP single point, 16 runs: from 1 s (4 atoms, 196 k-points, light settings) to 16 s (8 atoms, 432 k-points, spin-polarised) on 4 vCPUs, summing to 96 s.", "BLYP single point (16 atoms, 216 k-points, spin-polarised): 24 s on 16 vCPUs (Intel Xeon).", "BLYP relaxation, 2 runs (spin-polarised): 10 s (4 atoms, 256 k-points, 8 steps) and 13 s (8 atoms, 100 k-points, 6 steps) on 4 vCPUs (AMD EPYC).", "BLYP relaxation (16 atoms, 48 k-points, spin-polarised, 7 steps): 25 s on 16 vCPUs (AMD EPYC).", "BLYP single point with band energies, 3 runs (16 atoms, 216 k-points, spin-polarised): from 12 s (bands at 19 k-points) to 28 s (bands at 58 k-points) on 16 vCPUs, summing to 57 s.", "Together these used 36 vCPU-minutes."]}}